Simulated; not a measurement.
{"formula": "GdZnSn2", "space_group": "P4/nmm", "property": "Mössbauer parameters", "of": {"nucleus": "155Gd"}, "method": {"name": "r²SCAN", "program": "dft", "known_error": "In our tests its isomer shifts missed 17 measured ones by 0.02 mm/s on average, of a range of 0.7."}, "notes": ["The parameters are for atoms at rest. Velocities are for the γ ray of 86.5 keV. The coupling is eQVzz, for the ground level's tabulated quadrupole moment Q of +1270 mb (Stone, IAEA, INDC(NDS)-0833, 2021).", "The isomer shift is against a source in SmPd₃, from the density at the nucleus by a straight line that is fitted to the measured shifts of 17 sites. Thirteen of those sites are in closely related silicides, and none is in an oxide. In our tests on three metals, Vzz was 0.4 to 1.6 times the measured one.", "Spin–orbit coupling is left out, which can move the gradients at and beside Gd and Sn. In our tests it moved some heavy elements' by next to nothing, and Bi's in Bi₂Se₃ by over half.", "The gradients are those of the magnetic state, whose order, uneven filling of the orbitals or slight distortion can give a site a gradient or an asymmetry that the structure's symmetry forbids.", "The remaining notes are on the crystal's structure and ground state.", "r²SCAN puts grey tin, the reference for Sn, about 0.1 eV per atom too far below white tin, the metal (against the real difference in Mehl et al., arXiv:2010.07168). So a metal's formation energy can be about 0.1 eV too high for each Sn atom, as our fit to measured intermetallics also finds, with a wide scatter. That changes its energy above the hull only where elemental Sn is a competing phase.", "r²SCAN can choose the wrong magnetic order in a metal."], "structure": {"origin_choice": 2, "cell": {"a": 4.356, "c": 9.943}, "sites": [["Gd", "2c", 0.25, 0.25, 0.2481], ["Zn", "2a", 0.75, 0.25, 0], ["Sn", "2b", 0.75, 0.25, 0.5], ["Sn", "2c", 0.25, 0.25, 0.825]], "relaxed_in": "r²SCAN", "starting_structure": "a calculated one from the Open Quantum Materials Database"}, "values": {"sites": {"Gd": {"isomer_shift_mm_per_s": 0.61, "quadrupole_coupling_mm_per_s": 0.75, "Vzz_1e21_V_per_m2": 1.71, "asymmetry": 0.01, "Vzz_axis": "along c"}}}, "ground_state": {"method": "r²SCAN", "program": "dft", "energy_above_hull_meV_per_atom": 23, "magnetic_order": "antiferromagnetic"}, "notes_on_the_results": {"notes": ["No hyperfine field is given, since in our tests at Eu and Gd its contact part was 3 to 8 times the whole measured field."]}, "run_times": {"this_property": ["r²SCAN single point with electric field gradients, 2 runs (16 atoms, spin-polarised): 52 s (240 k-points) and 2.3 min (512 k-points) on 16 vCPUs (AMD EPYC)."]}}